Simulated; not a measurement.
{"formula": "CeMnO(AsO4)", "space_group": "C2/c", "property": "refractive index and optical absorption", "method": {"name": "r²SCAN+U by independent particles, moved to HSE06's gap, without excitons, local fields, phonons or spin–orbit coupling", "program": "dft", "known_error": "We have no test on magnets, and in our tests on 54 other crystals with direct gaps over 1.2 eV, it missed the refractive index measured below the gap by 3% on average."}, "notes": ["Spin–orbit coupling, which is left out, splits a partly filled f shell, and may change the gap and this spectrum markedly.", "HSE06 can hold up moments and open a false gap in a compound that is really a metal, as many with one d electron or a mixed valence are.", "The onsets share the error of HSE06's gap. In our tests on 44 magnetic insulators of 3d metals, HSE06 missed the measured gap, mostly an edge of absorption, by 0.7 eV on average, and was usually too wide.", "The remaining notes are on the crystal's structure and ground state.", "In our tests on oxides, the gap in r²SCAN with a U missed measured ones by 0.5 eV on average, and was about as often too wide as too narrow.", "r²SCAN+U can choose the wrong magnetic order, or give one to a crystal that really has none."], "caution": "Some of these results are doubtful; see the notes after them.", "values": {"refractive_index_at_long_wavelengths": 1.72, "electronic_permittivity": 2.96, "refractive_index_at_589_nm": 1.74, "refractive_index_at_589_nm_by_polarisation": {"perpendicular to the bc plane": 1.67, "along c": 1.78, "along b": 1.78}, "birefringence_at_long_wavelengths": 0.109, "birefringence_at_589_nm": 0.114, "abbe_number": null, "onset_of_direct_absorption_at_1_per_μm_eV": 4.76, "onset_above_band_gap_eV": 2.78, "onset_of_direct_absorption_at_10_per_μm_eV": 6.12, "direct_absorption_at_589_nm_per_μm": 0, "efficiency_of_an_ideal_solar_cell_0.5_μm_thick_by_direct_absorption_percent": 0.1}, "structure": {"cell": {"a": 8.495, "b": 9.076, "c": 8.022, "beta": 118.68}, "sites": [["Ce", "4a", 0, 0, 0], ["Mn", "4e", 0, 0.3231, 0.25], ["As", "4e", 0, 0.6345, 0.25], ["O", "4e", 0, 0.1135, 0.25], ["O", "8f", 0.0074, 0.2625, 0.5799], ["O", "8f", 0.1713, 0.4916, 0.8433]], "relaxed_in": "r²SCAN+U (U = 1 eV on Ce and 1.7 eV on Mn)", "starting_structure": "a calculated one from the Alexandria database"}, "ground_state": {"method": "r²SCAN+U", "program": "dft", "energy_above_hull_meV_per_atom": 160, "magnetic_order": "ferromagnetic", "kind_of_order_is_decided_in_this_method": false}, "notes_on_the_results": {"notes": ["Every transition is moved up by 1.68 eV, which makes the least direct gap 2.41 eV, as in HSE06. The band gap in HSE06 is 1.98 eV, and without a phonon or the flip of a spin nothing is absorbed between the two.", "The transition across r²SCAN+U's least direct gap, at Γ, is forbidden or nearly so: its Kane energy 2|p|²/m is under 0.01 eV. No transition at that point up to 3.0 eV higher has a mean Kane energy of 1 eV.", "Direct absorption that is under 1 per μm, but can still matter in a thick piece, begins at the least direct gap of 2.41 eV.", "Some polarisation reaches 1 per μm at 3.93 eV, but from 4.02 to 4.29 eV none does, and only at 5.17 eV do they all. The first polarisation lies nearly perpendicular to the bc plane and the last nearly perpendicular to the bc plane, 8° apart. In between, the strongest absorption falls back to 0.60 per μm, at 4.24 eV.", "The mean index rises by 0.0173 from 656 to 486 nm, for an Abbe number of 43.0, which doesn't count, since the crystal absorbs at or near those wavelengths.", "Sunlight (AM1.5G) offers 15.0 mA/cm² above the band gap of 1.98 eV, of which a film 500 nm thick on a mirror, with no reflection at its front, absorbs 0.1 by direct transitions. With only the radiative loss of a perfect absorber with that gap, a film's efficiency would be 0.1%. That is as uncertain as the absorption near the edge.", "The shift exceeds the gap that it corrects, so the strength of the absorption near the edge is uncertain. Where that absorption is strong, the index is uncertain too, even at long wavelengths. In a magnet one shift for all transitions is crude, and those within an ion's own shell, which colour many such crystals, are missing. r²SCAN+U misplaces the f levels of Ce, so the transitions from or to them are unreliable.", "A weaker band lies below the main absorption, and the onset at 1 per μm may be either's.", "The remaining notes are on the crystal's structure and ground state.", "The magnetic order is undecided, since the lowest states are too close to rank with confidence.", "The gap depends on the order: in r²SCAN+U and on the same k-points, another state, with opposed spins and no net moment, has a gap that is 0.16 eV wider."]}, "run_times": {"this_property": ["HSE06 single point with band energies (16 atoms, 32 k-points, bands at 2 k-points, spin-polarised): 5.5 min on 16 vCPUs (AMD EPYC).", "r²SCAN+U single point with independent-particle optics, 2 runs (16 atoms, 180 k-points, spin-polarised): 1.8 min (1 k-point for the optics, 56 empty bands) and 25 min (89 empty bands, k·p interpolation between the k-points) on 16 vCPUs (Intel Xeon).", "Together these used 8.8 vCPU-hours."]}}